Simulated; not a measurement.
{"formula": "Cr2Co3Ir3", "space_group": "Pm", "property": "orbital make-up of the electronic states", "method": {"name": "r²SCAN, with Löwdin's projections of the states", "program": "our DFT code", "known_error": "In our tests on 61 crystals, our DFT code and VASP agreed within 0.05 eV on a centre and 1 point on a share nine times in ten, but another choice of orbitals often changes a share by 10 to 60% of itself, and typically moves a centre by 0.1 eV, or by 0.3 for an early metal's d and 0.7 for a metal's p."}, "notes": ["Our DFT code projects the states on free atoms' orbitals, made orthogonal by Löwdin's method, and our own script averages over energy, so counts and shares are approximate.", "A shell's centre is the mean energy of the middle 80% of its filled states, over all its element's atoms, and its marks are the means around their 10% and 90% points. Its count includes its share of the bonds, so a formally empty shell has one too.", "Energies are from the Fermi level, and states are counted down to −12 eV, or −17 for Cr 3d. A shell may have gaps between its marks, so its centre is a mean and needn't be a level. Weight in a distant band can pull a mark far out, and the centre too.", "Densities of states are of both spins, and are converged to about 5%, except beside narrow peaks and in dips. Those at the Fermi level are averaged over about 0.1 eV, so beside a steep edge they take in its tail.", "The rest of the states lies in shells that aren't named, such as most elements' outer s, or in no orbital, as between the atoms. Most metals' empty p shells aren't projected on, so their neighbours' counts and shares take in part of that weight.", "These states are calculated without spin–orbit coupling, which would split Ir 5d.", "The remaining notes are on the crystal's structure and ground state.", "r²SCAN puts the magnetic metals Cr, Fe and Co too low in energy beside many of their compounds, so one that has been made can seem unstable, most of all where that element is among its competing phases.", "r²SCAN can give a metal moments that are too large, or that the real one lacks, and can choose the wrong order."], "values": {"filled_shells": {"Cr 3d": {"electrons_per_atom": 5.0, "centre_eV": -2.64, "lower_mark_eV": -5.5, "upper_mark_eV": -0.7}, "Co 3d": {"electrons_per_atom": 7.7, "centre_eV": -2.86, "lower_mark_eV": -5.1, "upper_mark_eV": -0.9}, "Ir 5d": {"electrons_per_atom": 8.0, "centre_eV": -3.77, "lower_mark_eV": -6.0, "upper_mark_eV": -1.2}}, "states_at_the_fermi_level_per_eV_per_atom": 0.61, "mean_states_per_eV_per_atom_in_ranges_from_the_fermi_level": {"−1.5 to 0 eV": 1.02, "−0.3 to 0 eV": 0.56, "0 to 0.3 eV": 0.69, "0 to 1.5 eV": 1.1}, "shares_at_the_fermi_level_percent": {"Co 3d": 40, "Ir 5d": 25, "Cr 3d": 24, "the rest": 12}, "states_at_the_fermi_level_per_eV_per_atom_of_its_element": {"Cr 3d": 0.58, "Co 3d": 0.65, "Ir 5d": 0.4}}, "structure": {"cell": {"a": 5.246, "b": 4.211, "c": 5.235, "beta": 118.4}, "sites": [["Cr", "1a", 0, 0, 0], ["Cr", "1b", 0.3253, 0.5, 0.6776], ["Co", "1a", 0.4977, 0, 0.5055], ["Co", "1a", 0.5076, 0, 1.0102], ["Co", "1b", 0.8184, 0.5, 0.1672], ["Ir", "1a", -0.0032, 0, 0.4917], ["Ir", "1b", 0.3285, 0.5, 0.1749], ["Ir", "1b", 0.8146, 0.5, 0.6714]], "relaxed_in": "r²SCAN", "starting_structure": "a calculated one from the Open Quantum Materials Database"}, "ground_state": {"method": "r²SCAN", "program": "our DFT code", "energy_above_hull_meV_per_atom": 64, "magnetic_order": "ferrimagnetic"}, "notes_on_the_results": {"notes": ["Within 1.5 eV of the Fermi level the density of states, per eV and atom and averaged over about 0.1 eV, is highest (1.62) at +0.90 eV. It stays above half of that from +0.38 to +1.48 eV. Within 1.5 eV of the Fermi level it is lowest (0.55) at −0.15 eV."]}, "run_times": {"this_property": ["Our DFT code, r²SCAN single point with density of states (8 atoms, 576 k-points, 3,136-point k-mesh for the density of states, spin-polarised): 2.0 min on 16 vCPUs (AMD EPYC)."]}}